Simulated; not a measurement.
{"film": "Rh", "face": "Rh(111)", "precursor": "[RhCl(CO)2]2", "co_reactants": ["SiH4"], "about": "A calculated cycle of thermal atomic layer deposition (ALD), in growth on one face of the film itself, so it says nothing of nucleation on another material. Its values are calculated, and use a measurement only where they say so. The precursor and the process may never have been tried, and volatility wasn't calculated. * marks an adsorbed species, (g) a gas and (s) a solid. Formulas show which atoms are joined, and no multiple bonds.", "caveat": "In rev-vdW-DF2's tests of this slab with Cl, CO and an adatom, a finer k-mesh than the energies' moved an energy of adsorption by up to 0.01 eV (0.6%), a wider cell (where the site was the same) by 0.04 eV (2.1%), and more held layers by 0.06 eV (3.0%), where the percentages are of those energies' mean size. The clean slab has no moment in rev-vdW-DF2, but r²SCAN+rVV10 has a magnetic state that is 3 meV an atom lower, which isn't used.", "series": ["Thermal ALD on Rh(111) with SiH4, in which the metal's precursor changes", "Thermal ALD on Rh(111) from [RhCl(CO)2]2, in which the co-reactant changes", "Thermal ALD from [RhCl(CO)2]2 and SiH4, in which the film or its face changes"], "conditions": "[RhCl(CO)2]2 at 10 Pa for 2 s, then SiH4 at 100 Pa for 10 s, each followed by 5 s in vacuum. Single RhCl(CO)2 units are in equilibrium with larger molecules, which are taken to land as such units with no barrier.", "method": {"slab": "The slab was cut from the crystal at rev-vdW-DF2's lattice (a = 3.811 Å), and is 6.6 Å thick, with its lowest 50% of atoms held.", "dft": "Plane-wave PAW DFT in our DFT code. Each adsorbed fragment and each step was calculated alone on a slab about 11 to 14 Å wide. Learned potentials proposed poses and paths, and rev-vdW-DF2 gave the structures and the adsorbates' harmonic vibrations. r²SCAN+rVV10, optB88-vdW and RPBE are single points on those. optB88-vdW is close kin to rev-vdW-DF2, so their agreement shows little. RPBE has no dispersion, and can leave a molecule unbound on those structures, which acts as a false barrier to its landing, so its kinetics means little for bulky precursors.", "network": "The steps were listed by rule: the loss of each ligand, the scissions of small fragments, chosen transfers of H and of ligands, and the ways to volatile products. A step outside that list may be faster. A metal complex or silane that any of our cycles doses is taken only in the pose in which it lands, even where a step makes it on the face. Some have a form that is lower by 0.2 to about 2 eV, so such a step can be far too slow. No step here joins C* to C2*, which can matter. ", "rates": "Harmonic transition-state theory, on the adsorbates' own modes less a saddle's lowest, with those under 50 cm⁻¹ raised to that, and ideal gases with their full entropy. There's no tunnelling, and equivalent paths count once. Diffusion and a molecule's landing in its adsorbed state are assumed to have no barrier. An atom joins or leaves a solid, with no barrier, as a bare adatom. On a flat face a lone one usually lies well above the solid, so the last ligand may leave more easily at a real step or island. A metal atom can also do so with one of the face's O, as at a kink, and in a further run with one halogen. Either can give etching, which may or may not be real. Where DFT's layers of a compound film's own elements, or of Al or Zn, gather into islands, atoms also pass straight between those and the solids, which can speed etching as well as growth, though a step's values are a lone adatom's. Other atoms first have to leave theirs.", "simulation": "Our own mean-field rate equations, with 15 sites a nm² and nothing fitted to measurements, ran from the clean face for up to 100 cycles. Residues can go on building up for thousands, so even a growth that isn't marked as still changing may later fall, or stop. By-products never return, one with a metal, Si or B but no C or H leaves no faster than its vapour pressure in that functional allows (where it isn't also a reactant, and the calculated solids and 100 Pa of O2 can make it up; RPBE's is often many powers of ten above the others', and can give false etching), and the face keeps its structure. In a cycle, residues stay on top and block the face, and a solid that their chemical potentials favour is only noted. The precursor was also run by itself, on the steps that all its cycles on this face share, and once more with its metal's carbides, nitrides, oxides and phosphides free to grow and one atomic layer of the film within reach. Any carbon of its own can also become graphite, with no barrier, in a third such run, and in no other. In those three its own O, and its N except on a nitride, are crowded as its other fragments are. No other solid has a surface of its own, so the model can miss the growth of an oxide that ends a real window. The cycles ended sooner only where they repeated exactly, or were very slow to integrate. Any others are marked as still changing if their deposit varied by over 5% plus 0.005 atoms a nm² in the last 30, unless they swing. A swing's mean can depend on the time steps. Si or B that nothing takes up stays adsorbed, so its dose limits itself by assumption. Bare foreign adatoms that are under 1e-20 a site name no solid, unless the face also holds islands of them, or bare carbon chains. A gas whose solids weren't calculated is assumed to have another halide's vapour pressure: RhCl3 takes RhI3's. In rev-vdW-DF2 at 300 °C, 37 pairs of one metal's like chlorides, bromides and iodides, of which at least one was under 100 Pa, differed by a mean 0.8 powers of ten (6% of the free energy of vaporisation), and Mo's and Rh's fluorides by up to 4.", "crowding": "A fragment's binding weakens as in DFT's layers of it, or of one with the same two or more atoms other than H, and steeply beyond the densest, which a small cell can make too sharp for a large ligand. Any other, and NH3, is raised by the layer's spreading pressure times its van der Waals footprint, and if it's volatile by at most its binding. Any attraction in DFT's layers is left out, unless single atoms gather into islands. A gas with a calculated vapour pressure counts as volatile above 1e-4 Pa, a sharp switch that can itself start or stop the growth. Only this cycle's own layers lend their curves, so another cycle on this face may crowd the same fragment differently. A molecule that may lie on top of the layer takes almost no room, so one that evaporates slowly can pile up past a layer. A metal complex's saddle is raised as its reactants are, and any other by the mean of its two sides. There are no hydrogen bonds between unlike species, so NH3 and H2O are hindered too much. In 5678 of our rev-vdW-DF2 calculations of a fragment or a saddle in a layer of another, made after this rule was chosen, the mean rise was 0.52 eV, and 0.80 eV by this rule, whose mean error was 0.50 eV (77% of the rises' mean size). 40% of those layers were of O, CO, Cl or F, and 75% on pure metals. A full layer can jam, since a step's products need their whole size in it, which can give a false lack of growth. Growth can be very sensitive to those sizes: making one residue 7% smaller cut one cycle's a hundredfold, and giving fragments that differ only in H their own sizes, in place of one, moved some onsets by over 200 K, in several functionals alike. The model also assumes that H crowds only H, that bare metal atoms crowd only each other, that a co-reactant's own O, N, halogen, Si, B, Al or Zn species crowd only each other (but for O beside a halide or oxide precursor), and that all the rest crowd each other. In DFT's layers those groups do crowd each other. The assumption stands in for a real layer's defects and for reactions on top of it, so the groups' amounts can add up to more than a real face holds. One further run has a single group."}, "checks_against_measurements": ["This model missed our pass mark against published processes (70% of each outcome right, and temperatures within 50 K, better than guessing their median and 75% in order). So did an earlier version, whose cases guided its changes. It ran at its own doses, on flat faces, and is fitted to no case, but wasn't built blind to any. Growth counted, self-limited or not, at any temperature that the paper tried, unless one foreign solid stayed favoured. The figures are rev-vdW-DF2's. Its new cases are too few for a pass. Of 6 processes that grew the metal, it grew it in 3, but all of those are just old cases with one more dose. In 6 that grew an oxide or a nitride, it grew no metal, but nothing else either. For 7 precursors, its temperatures of decomposition were a mean 219 K from the published ones (42% of the absolute temperature; +162 K with its sign), or 120 K (23%; +40 K) if their carbon can become graphite, against 85 K for guessing their median. Many of the published ones are only upper bounds, and one is disputed. On the old cases, which are no test of the changes, it grew the metal in 19 of the 24 that did (RPBE in 4, and rev-vdW-DF2 in 2 if every adsorbate crowds every other), and wrongly in 3 of the 11 that didn't. It was off by 78 K (16%; +58 K) in 18 lowest reported temperatures of growth, against 47 K for guessing, and by 267 K (50%; +255 K) in 8 of decomposition, or 126 K (24%; +37 K) with graphite, against 86 K. Temperatures outside 50 to 650 °C count as those ends, and without graphite 9 of the 15 precursors didn't decompose below 650 °C. Most of the processes that grew the metal burn the ligands of Ru, Rh or Ir, and none confirms the model's growth from a chloride, or of a silicide or an aluminide.", "Against the tabulated enthalpies of 26 whole reactions of 12 precursors (halides, carbonyls and RuO₄), for each molecule of precursor, the mean absolute error was 1.57 eV (47% of the mean size) in rev-vdW-DF2, 1.59 (47%) in r²SCAN+rVV10, 1.94 (57%) in optB88-vdW and 1.76 (52%) in RPBE. Every one was too far uphill in every method, so the methods' spread doesn't show this error. VASP repeated three of them in all but RPBE, and was a further 0.05 to 0.36 eV uphill (2% to 13% of the error). In rev-vdW-DF2, 93 differences between them of over 0.3 eV (5.1 on average) were 15% off, and 95% had the right sign. So rev-vdW-DF2 missed our pass mark (0.5 eV and 15%). For 3 that burn two precursors' ligands, the mean absolute error was 5.53 eV (8.9% of the mean size) in rev-vdW-DF2, 4.46 (7.1%) in r²SCAN+rVV10, 5.67 (9.1%) in optB88-vdW and 4.88 (7.8%) in RPBE. So rev-vdW-DF2 missed our pass mark (the same).", "Against 15 barriers of small molecules on Ru, Rh, Ir and NiAl, derived from measurements (three are those of functionals that match molecular beams, one of them RPBE), the mean absolute error was 0.41 eV (46% of the mean size) in rev-vdW-DF2, 0.50 (55%) in r²SCAN+rVV10, 0.35 (39%) in optB88-vdW and 0.16 (18%) in RPBE. On average rev-vdW-DF2 put the 7 from the gas 0.56 eV (77%) too low, the 5 splittings on the surface 0.29 eV (31%) too low and the 3 recombinations 0.28 eV (22%) too high. In rev-vdW-DF2, 29 differences between them of over 0.2 eV (0.87 on average) were 58% off, and 86% had the right sign. So rev-vdW-DF2 missed our pass mark (0.2 eV and 25%, with differences under 50% off and 85% right in sign). RPBE met it. Trends between faces are barely tested. No measured case had a halogen, a precursor or a large ligand, or was on Mo or a silicide.", "Against 9 binding energies of H, O and small molecules on Ru, Rh and Ir, derived from measurements, the mean absolute error was 0.33 eV (29% of the mean size) in rev-vdW-DF2, 0.49 (43%) in r²SCAN+rVV10, 0.33 (29%) in optB88-vdW and 0.29 (25%) in RPBE. In rev-vdW-DF2, all of them were too strong. RPBE's error is mostly that of NH₃ and two alkanes, which it binds too weakly or not at all. In rev-vdW-DF2, 7 differences between them of over 0.2 eV (0.61 on average) were 25% off, and 100% had the right sign. So rev-vdW-DF2 missed our pass mark (0.2 eV and 25%, with differences under 50% off and 85% right in sign). Trends between faces are barely tested. No measured case had a halogen, a precursor or a large ligand, or was on Mo or a compound."], "this_network": {"fragments": 59, "steps": {"with a saddle": 76, "with no saddle on their lowest proposed path": 6, "with an estimated top": 4, "dropped, since a fragment of theirs falls apart by itself": 8}, "layers": 14}, "how_steps_are_given": "Each functional's list is the reaction energy and the barrier (electronic, in eV), and log10 of the rate constant per second at 200, 300 and 400 °C. All are for the bare face, and count from reactants that lie apart, so crowding changes them. A rate is the constant times each reactant's coverage, and a landing's is for one site at its dose's pressure. The bonds and the prefactor are rev-vdW-DF2's, and the prefactor goes with the electronic barrier at 300 °C. The lists of fastest steps rank only scissions, chosen transfers and desorption, and not additions or most other reverse steps, which may be faster.", "cycle": {"simulation": "rev-vdW-DF2's at 175 °C", "outcome": "self-limited growth, with solid Rh2Si favoured", "its last cycle's balance for each Rh atom, to two figures, without traces but with side reactions, which an endless supply of gas can make huge": "0.5 [RhCl(CO)2]2(g) + 0.63 SiH4(g) → Rh(s) + 0.35 SiCl2(g) + 0.27 SiH3Cl(g) + 2 CO(g) + 0.85 H2(g)", "doubt": "For its gases to leave at 175 °C, the model's crowding has to weaken their binding: SiCl2's by at least 1.7 eV and SiH3Cl's by at least 2.2 eV. On a real face they may stay, or react in another way.", "route": "One closed route along that cycle's net flows, for one unit of Rh. Others run beside it, so its net reaction needn't be the balance.", "net": {"reaction": "1/2 [RhCl(CO)2]2(g) + 1/2 SiH4(g) → Rh(s) + 1/2 SiCl2(g) + 2 CO(g) + H2(g)", "electronic energy, and free energy at 200, 300 and 400 °C with each gas at 1 bar, in eV": {"rev-vdW-DF2": [1.56, -0.24, -0.58, -0.92], "r²SCAN+rVV10": [1.86, 0.05, -0.29, -0.63], "optB88-vdW": [1.56, -0.24, -0.58, -0.92], "RPBE": [1.66, -0.14, -0.48, -0.82]}, "agreement": "The functionals agree on the sign at 300 °C, where they differ by up to 0.29 eV, or 60% of its mean size.", "by_other_methods": {"about": "Enthalpy at 298 K, partly from measurement. The gases and the solid's free atoms are in each method, in Gaussians, with rev-vdW-DF2's vibrations. The atoms condense by their elements' measured enthalpies of sublimation (CRC Handbook, 2000), and a compound forms from its elements in rev-vdW-DF2. It has no spin–orbit coupling, whose lowering of a heavy atom would put deposition further downhill. No rate or simulation uses it. Against the tabulated enthalpies of 12 reductions of gaseous halides and oxides by H₂, the mean absolute error was 0.46 eV (20% of the mean size) in ωB97M-V, 0.55 (23%) in ωB97M(2) and 0.35 (15%) in CCSD(T). So ωB97M-V missed our pass mark (0.5 eV and 15%). On the 26 reactions by which the slabs' methods were checked, the mean absolute error was 0.72 eV (21% of the mean size) in ωB97M-V, 0.85 (25%) in ωB97M(2) and 0.32 (9.4%) in CCSD(T). On the 3 that burn ligands, the mean absolute error was 1.68 eV (2.7% of the mean size) in ωB97M-V, 1.68 (2.7%) in ωB97M(2) and 0.32 (2.1%) in CCSD(T) (on the 1 that gave a value). No scored case had Rh or Ir.", "enthalpy_at_25_°C_eV": {"ωB97M-V": 0.49, "ωB97M(2)": 1.14}}}, "doses": [{"dose": "[RhCl(CO)2]2", "sum": "1/2 [RhCl(CO)2]2(g) + 1/2 Si* → Rh(s) + 1/2 SiCl2(g) + 2 CO(g)", "steps": [{"step": "[RhCl(CO)2]2(g) → 2 RhCl(CO)2*", "times": "1/2", "rev-vdW-DF2": [-4.76, 0.0, 3.6, 3.6, 3.5], "r²SCAN+rVV10": [-5.65, 0.0, 3.6, 3.6, 3.5], "optB88-vdW": [-4.65, 0.0, 3.6, 3.6, 3.5], "RPBE": [-2.03, 0.0, 3.6, 3.5, 2.6]}, {"step": "RhCl(CO)2* → Rh(CO)2* + Cl*", "times": "1/2", "rev-vdW-DF2": [-0.25, 0.23, 10.1, 10.5, 10.8], "r²SCAN+rVV10": [-0.31, 0.25, 9.9, 10.3, 10.7], "optB88-vdW": [-0.15, 0.24, 10.1, 10.5, 10.8], "RPBE": [-0.09, 0.19, 10.5, 10.9, 11.1], "bonds_at_the_saddle": "Rh–Cl 3.29 Å", "log10_prefactor": 12.6}, {"step": "RhCl(CO)2* + Si* → Rh(CO)2* + SiCl*", "times": "1/2", "rev-vdW-DF2": [-0.3, 0.42, 8.2, 9.0, 9.5], "r²SCAN+rVV10": [-0.3, 0.57, 6.6, 7.6, 8.3], "optB88-vdW": [-0.26, 0.39, 8.4, 9.1, 9.7], "RPBE": [-0.58, 0.31, 9.3, 9.9, 10.3], "bonds_at_the_saddle": "Rh–Cl 2.34 Å, Cl–Si 2.83 Å", "log10_prefactor": 12.6}, {"step": "Rh(CO)2* → Rh(CO)* + CO*", "rev-vdW-DF2": [0.16, 0.29, 10.0, 10.6, 11.0], "r²SCAN+rVV10": [0.25, 0.35, 9.4, 10.1, 10.5], "optB88-vdW": [0.13, 0.24, 10.6, 11.0, 11.4], "RPBE": [0.0, 0.12, 11.8, 12.0, 12.2], "bonds_at_the_saddle": "Rh–O 3.14 Å", "log10_prefactor": 13.1}, {"step": "Rh(CO)* → Rh* + CO*", "rev-vdW-DF2": [0.14, 0.35, 9.2, 9.9, 10.3], "r²SCAN+rVV10": [0.17, 0.31, 9.6, 10.2, 10.6], "optB88-vdW": [0.18, 0.34, 9.3, 9.9, 10.4], "RPBE": [0.25, 0.42, 8.5, 9.3, 9.8], "bonds_at_the_saddle": "Rh–C 2.54 Å", "log10_prefactor": 12.9}, {"step": "SiCl* + Cl* → SiCl2*", "times": "1/2", "rev-vdW-DF2": [0.59, 0.7, 5.8, 7.0, 8.0], "r²SCAN+rVV10": [0.7, 0.83, 4.3, 5.8, 6.9], "optB88-vdW": [0.52, 0.63, 6.4, 7.6, 8.4], "RPBE": [0.44, 0.59, 6.9, 8.0, 8.8], "bonds_at_the_saddle": "Si–Cl 2.60 Å", "log10_prefactor": 13.2}, {"step": "SiCl2* → SiCl2(g)", "times": "1/2", "rev-vdW-DF2": [3.41, 3.41, -18.5, -12.4, -8.1], "r²SCAN+rVV10": [4.01, 4.01, -24.8, -17.6, -12.5], "optB88-vdW": [3.34, 3.34, -17.8, -11.8, -7.6], "RPBE": [2.53, 2.53, -9.1, -4.6, -1.5], "log10_prefactor": 17.6}, {"step": "CO* → CO(g)", "times": "2", "rev-vdW-DF2": [2.1, 2.1, -5.7, -1.9, 0.7], "r²SCAN+rVV10": [2.3, 2.3, -7.8, -3.7, -0.8], "optB88-vdW": [2.0, 2.0, -4.6, -1.0, 1.5], "RPBE": [1.58, 1.58, -0.2, 2.7, 4.6], "log10_prefactor": 16.6}, {"step": "Rh* → Rh(s)", "reaction_energy_eV": {"rev-vdW-DF2": -1.55, "r²SCAN+rVV10": -1.62, "optB88-vdW": -1.47, "RPBE": -1.36}}]}, {"dose": "SiH4", "sum": "1/2 SiH4(g) → H2(g) + 1/2 Si*", "steps": [{"step": "SiH4(g) → SiH* + 3 H*", "times": "1/2", "note": "No minimum was found for SiH4*, whose pieces stand for it.", "rev-vdW-DF2": [-3.41, 0.0, 5.2, 5.1, 5.1], "r²SCAN+rVV10": [-3.91, 0.0, 5.2, 5.1, 5.1], "optB88-vdW": [-3.11, 0.0, 5.2, 5.1, 5.1], "RPBE": [-2.52, 0.0, 5.2, 5.1, 5.1]}, {"step": "SiH* → Si* + H*", "times": "1/2", "rev-vdW-DF2": [-0.16, 0.56, 7.4, 8.4, 9.1], "r²SCAN+rVV10": [-0.17, 0.59, 7.1, 8.2, 8.9], "optB88-vdW": [-0.1, 0.58, 7.2, 8.2, 9.0], "RPBE": [-0.03, 0.62, 6.8, 7.9, 8.7], "bonds_at_the_saddle": "Si–H 1.55 Å", "log10_prefactor": 13.3}, {"step": "2 H* → H2*, with no saddle by assumption", "note": "Many starts of H2* fell apart as they relaxed on the learned potential PET-MAD, so the simulation lets it split and rejoin with no saddle, beside any path that has one. DFT didn't test that.", "reaction_energy_eV": {"rev-vdW-DF2": 0.57, "r²SCAN+rVV10": 0.62, "optB88-vdW": 0.53, "RPBE": 0.53}}, {"step": "H2* → H2(g)", "rev-vdW-DF2": [0.47, 0.47, 9.4, 10.2, 10.7], "r²SCAN+rVV10": [0.65, 0.65, 7.4, 8.6, 9.3], "optB88-vdW": [0.39, 0.39, 10.3, 10.9, 11.3], "RPBE": [0.22, 0.22, 12.0, 12.3, 12.6], "log10_prefactor": 14.3}]}]}, "competing_reactions": {"fastest_steps_of_each_reactant_and_ligand": {"RhCl(CO)2*": [{"step": "RhCl(CO)2* → RhCl(CO)* + CO*", "rev-vdW-DF2": [-0.39, 0.29, 10.1, 10.6, 11.0], "r²SCAN+rVV10": [-0.37, 0.31, 9.8, 10.4, 10.8], "optB88-vdW": [-0.37, 0.27, 10.2, 10.7, 11.1], "RPBE": [-0.46, 0.26, 10.4, 10.9, 11.2], "bonds_at_the_saddle": "Rh–C 2.51 Å", "log10_prefactor": 13.1}, {"step": "RhCl(CO)2* → Rh(CO)2* + Cl*", "values": "as above"}, {"step": "RhCl(CO)2* + Si* → Rh(CO)2* + SiCl*", "values": "as above"}, {"step": "RhCl(CO)2* → RhCl(CO)2(g)", "rev-vdW-DF2": [3.58, 3.58, -19.3, -12.8, -8.3], "r²SCAN+rVV10": [4.14, 4.14, -25.3, -17.7, -12.5], "optB88-vdW": [3.53, 3.53, -18.9, -12.4, -8.0], "RPBE": [1.92, 1.92, -1.7, 1.7, 4.1], "log10_prefactor": 18.6}], "CO*": [{"step": "CO* → CO(g)", "values": "as above"}, {"step": "CO* → C* + O*", "rev-vdW-DF2": [0.96, 2.8, -16.9, -11.8, -8.2], "r²SCAN+rVV10": [0.79, 2.83, -17.2, -12.1, -8.4], "optB88-vdW": [1.0, 2.84, -17.4, -12.2, -8.5], "RPBE": [1.24, 3.04, -19.5, -13.9, -10.0], "bonds_at_the_saddle": "C–O 1.86 Å", "log10_prefactor": 12.8}]}, "the_precursor_alone": {"about": "One dose and purge of the precursor on the clean face at 400 °C, in rev-vdW-DF2's simulation.", "gases_given_off_less_taken_up_per_nm2": {"CO(g)": 460, "RhCl(CO)2(g)": -220, "Cl2(g)": 110, "[RhCl(CO)2]2(g)": -4.0, "Cl(g)": 0.0063}, "left_on_each_nm2": {"Cl*": 7.1}, "doubt": "For its gases to leave at 400 °C, the model's crowding has to weaken their binding: Cl2's by at least 2.1 eV. On a real face they may stay, or react in another way.", "one_of_its_routes": "RhCl(CO)2(g) → Rh(s) + 1/2 Cl2(g) + 2 CO(g)", "steps": [{"step": "RhCl(CO)2(g) → RhCl(CO)2*", "rev-vdW-DF2": [-3.58, 0.0, -1.6, 0.5, 2.0], "r²SCAN+rVV10": [-4.14, 0.0, -2.8, -0.5, 1.1], "optB88-vdW": [-3.53, 0.0, -1.8, 0.4, 1.8], "RPBE": [-1.92, 0.0, 1.5, 3.0, 3.6]}, {"step": "RhCl(CO)2* → RhCl(CO)* + CO*", "values": "as above"}, {"step": "RhCl(CO)* → RhCl* + CO*", "rev-vdW-DF2": [0.47, 0.49, 7.5, 8.4, 9.0], "r²SCAN+rVV10": [0.51, 0.51, 7.3, 8.2, 8.9], "optB88-vdW": [0.5, 0.53, 7.1, 8.1, 8.7], "RPBE": [0.54, 0.63, 6.1, 7.2, 8.0], "bonds_at_the_saddle": "Rh–O 2.75 Å", "log10_prefactor": 12.7}, {"step": "RhCl* → Rh* + Cl*", "rev-vdW-DF2": [-0.02, 0.23, 10.1, 10.5, 10.8], "r²SCAN+rVV10": [-0.03, 0.24, 10.0, 10.4, 10.8], "optB88-vdW": [0.03, 0.26, 9.7, 10.2, 10.6], "RPBE": [0.07, 0.32, 9.2, 9.7, 10.2], "bonds_at_the_saddle": "Rh–Cl 2.86 Å", "log10_prefactor": 12.5}, {"step": "CO* → CO(g)", "times": "2", "values": "as above"}, {"step": "2 Cl* → Cl2(g)", "times": "1/2", "note": "No minimum was found for Cl2*, whose pieces stand for it.", "rev-vdW-DF2": [4.38, 4.38, -30.0, -22.0, -16.4], "r²SCAN+rVV10": [5.01, 5.01, -36.7, -27.6, -21.2], "optB88-vdW": [4.31, 4.31, -29.2, -21.4, -15.9], "RPBE": [3.31, 3.31, -18.7, -12.7, -8.5], "log10_prefactor": 16.4}, {"step": "Rh* → Rh(s)", "values": "as above"}]}, "by_thermodynamics": {"about": "Each reactant's most favourable overall reaction by itself or with the film, whatever its rate, among the calculated solids and this network's gases, by rev-vdW-DF2's free energy at 300 °C.", "[RhCl(CO)2]2": {"reaction": "[RhCl(CO)2]2(g) → 2 Rh(s) + 2 C(s) + 2 CO2(g) + Cl2(g)", "electronic energy, and free energy at 200, 300 and 400 °C with each gas at 1 bar, in eV": {"rev-vdW-DF2": [-0.03, -0.9, -1.07, -1.24], "r²SCAN+rVV10": [0.23, -0.64, -0.81, -0.98], "optB88-vdW": [0.19, -0.68, -0.85, -1.02], "RPBE": [0.94, 0.07, -0.1, -0.27]}, "agreement": "The functionals agree on the sign at 300 °C, where they differ by up to 0.97 eV, or 137% of its mean size."}, "SiH4": {"reaction": "2 Rh(s) + SiH4(g) → Rh2Si(s) + 2 H2(g)", "electronic energy, and free energy at 200, 300 and 400 °C with each gas at 1 bar, in eV": {"rev-vdW-DF2": [-2.31, -2.84, -2.94, -3.04], "r²SCAN+rVV10": [-2.44, -2.97, -3.07, -3.17], "optB88-vdW": [-2.1, -2.63, -2.73, -2.83], "RPBE": [-2.12, -2.65, -2.75, -2.85]}, "agreement": "The functionals agree on the sign at 300 °C, where they differ by up to 0.34 eV, or 12% of its mean size."}}, "decomposition_in_the_gas": {"method": "Single points in Gaussian bases in our DFT code, on PBE0-D3(BJ) structures, for the single steps that a search with the learned potential OrbMol-v2 found likeliest. Saddles have transition-state theory's rates, and bonds that break without one a ceiling, from rejoining at every collision. The rates are for 10 Pa of the vapour in 100 Pa of N2, and are forward ones alone, so less is lost where the products rejoin. Surfaces, chains and routes of several steps aren't counted, and can be far faster. Against 5 measured rates of silanes' and aluminium alkyls' eliminations at high pressure, the rates were off by a mean factor of 18.1 in ωB97M-V, 19.8 in PBE0-D3(BJ) and 86.0 in r²SCAN-D4. As free-energy barriers, in ωB97M-V, 8 differences between them of over 0.2 eV (0.68 on average) were 29% off, and 100% had the right sign. So ωB97M-V missed our pass mark (tenfold, with differences under 50% off and 85% right in sign). No transition metal's rate was checked, nor the slowing at low pressure. These rates aren't in the simulation.", "[RhCl(CO)2]2": {"fastest_at_400_°C": "Rh2Cl2(CO)4 → Rh2Cl2(CO)3 + CO", "log10 of a ceiling on the calculated channels' forward rate per second at 200, 300 and 400 °C": {"ωB97M-V": [-3.2, 0.6, 3.3], "PBE0-D3(BJ)": [-6.4, -2.0, 1.1], "r²SCAN-D4": [-8.6, -3.8, -0.5], "ωB97M(2)": [-6.1, -1.8, 1.2]}, "notes_on_the_results": {"doubts": ["The splitting of Rh2Cl2(CO)4 isn't counted as decomposition. In ωB97M-V, under 0.1% of the formula units in 10 Pa are single RhCl(CO)2 at 100 °C, and 0.156% at 400 °C. The total lacks their reactions with each other, and the oligomers' own channels, but for a neutral ligand's loss."]}}, "SiH4": {"fastest_at_400_°C": "SiH4 → SiH2 + H2", "doubts": ["This molecule is one of the check's. At 837 °C and high pressure, ωB97M-V's rate for single molecules is 7.4 times too slow."], "log10 of the calculated channels' forward rate per second at 200, 300 and 400 °C": {"ωB97M-V": [-13.9, -9.4, -6.3], "PBE0-D3(BJ)": [-14.8, -10.2, -6.9], "r²SCAN-D4": [-15.2, -10.5, -7.2], "ωB97M(2)": [-14.9, -10.2, -7.0], "CCSD(T)": [-14.4, -9.8, -6.7]}}}}, "simulated_growth": {"about": "Simulated every 25 °C. Growth is the metal's atoms a nm² in the last cycle, and counts from 0.15. It's unlimited, as in chemical vapour deposition, if it's over 30 or if a dose of the precursor by itself still deposits over a quarter as much after 200 to 1,900 s of it, on the shared steps, which lack any traps or routes that this cycle's add. That deposit may then still be changing, by tenfold or more. What one reactant deposits otherwise is named at about that share, and etching is a net loss of the metal. Such rates assume an endless supply of gas. Self-limited growth needn't be saturated, since the cycle may clear the residues that stop a reactant by itself. A window is where growth is self-limited, the metal's share of the deposit is within 9 at.% of the film's, the precursor doesn't go on depositing with its residues, and no foreign solid is named. One is named only if it's favoured at the end of every dose (in unlimited growth, of the precursor's), among the elements and the incomplete set of compounds, nearly all binary, that were calculated. The face also has to hold over one atom a nm² of each of its foreign elements, even if only in whole ligands, so a solid may be favoured within a window too. Of several, the one that gains most for each of its atoms is named, though another may be more stable. Where the cycles swing, and no solid passes that test in all of them, one that passes it in over half of them is named. All four functionals put every checked deposition from a halide, a carbonyl or RuO4 too far uphill, by about half of its enthalpy's mean size, so a lack of growth, or etching, may be false even where they agree.", "doubt": "The precursor's carbon has no sink in the model's main runs, so any that stays shuts the face, and limits the growth by assumption. A lack of deposition by the precursor alone, or a window's upper end, is therefore no sign that it's stable. In the other limit, if its carbon can also become graphite with no barrier, which may be too easy, the precursor alone first goes on depositing at 250 °C in rev-vdW-DF2. Only bare C atoms and chains become graphite, so any other fragments can jam the face, and delay that by over 100 K. RhCl3 (which is assumed to be as volatile as RhI3) leaves as fast as its vapour pressure in the model allows at 475 to 650 °C in rev-vdW-DF2; 550 to 650 °C in r²SCAN+rVV10; 525 to 650 °C in optB88-vdW. That rate is an upper bound, and the pressure can be several powers of ten off, so any etching, onset or end of growth there is unsure. At 225 to 250 °C in rev-vdW-DF2; 275 to 325 °C in r²SCAN+rVV10; 175 to 275 °C in optB88-vdW; 150 °C in RPBE growth counts as unlimited only because it's over 30 atoms a nm². It may be saturated, since one layer of Si or B can reduce about 70. At 75 °C in RPBE the cycles don't settle, but swing, and their mean is given. Such swings need the model's uniform layer, and may not be real.", "rev-vdW-DF2": {"outcomes": {"50 to 100 °C": "no growth of Rh, with solid Si favoured", "125 to 150 °C": "self-limited growth, with solid RhSi favoured", "175 to 200 °C": "self-limited growth, with solid Rh2Si favoured", "275 to 650 °C": "unlimited growth"}, "°C": [100, 150, 200, 250, 300, 350, 400], "Rh in a cycle": [0.14, 20, 29, 41, 55, 80, 270], "Rh from the precursor alone, with no sink for its carbon": [0.021, 0, 0.0092, 0.24, 3.5, 29, 220], "Rh from the precursor alone, if its residues can form solids, and its carbon graphite, with no barrier": [0.021, 0, 0.0092, 0.24, 3.5, 29, 220], "C left in broken ligands by its first dose": [0, 0, 0, 0, 0, 0, 0], "at_100_°C_where_the_cycles_give_no_growth": {"left_on_each_nm2": {"Si*": 16, "CO*": 12, "H*": 0.051}, "most_limiting_step": "CO* → CO(g), in the dose and purge of [RhCl(CO)2]2. Its barrier on the bare face is 2.10 eV. Made ten times faster both ways, it raises the growth a few cycles later from 0.14 to 1.1, the most of 10 tried that pile up no residue. Over the last 20 of 200 more cycles the mean growth is 1.1 with that haste, and 0.14 without."}}, "r²SCAN+rVV10": {"outcomes": {"50 to 75 °C": "no growth of Rh, with solid Rh3Si4 favoured", "100 °C": "no growth of Rh, with solid RhSi favoured", "125 to 175 °C": "self-limited growth, with solid RhSi favoured", "200 °C": "self-limited growth, with solid Rh5Si3 favoured", "225 to 250 °C": "self-limited growth, with solid Rh2Si favoured", "275 to 300 °C": "unlimited growth, with solid Rh2Si favoured", "325 to 650 °C": "unlimited growth"}, "°C": [100, 150, 200, 250, 300, 350, 400], "Rh in a cycle": [0.1, 1.2, 26, 29, 41, 53, 67], "Rh from the precursor alone, with no sink for its carbon": [0.019, 0, 0, 0.009, 0.17, 2.2, 15], "Rh from the precursor alone, if its residues can form solids, and its carbon graphite, with no barrier": [0.019, 0, 0, 0.009, 0.17, 2.2, 15], "earlier_cycles_that_did_grow_where_the_last_doesn't,_if_ten_or_more": {"50 °C": 11}, "C left in broken ligands by its first dose": [0, 0, 0, 0, 0, 0, 0], "at_100_°C_where_the_cycles_give_no_growth": {"left_on_each_nm2": {"Si*": 16, "CO*": 12, "H*": 1.6}, "most_limiting_step": "CO* → CO(g), in the dose and purge of [RhCl(CO)2]2. Its barrier on the bare face is 2.30 eV. Made ten times faster both ways, it raises the growth a few cycles later from 0.1 to 0.18, the most of 5 tried that pile up no residue. Over the last 20 of 200 more cycles the mean growth is 0.19 with that haste, and 0.1 without."}}, "optB88-vdW": {"outcomes": {"50 to 75 °C": "no growth of Rh, with solid Si favoured", "100 to 125 °C": "self-limited growth, with solid RhSi favoured", "150 °C": "self-limited growth, with solid Rh2Si favoured", "175 to 250 °C": "unlimited growth, with solid Rh2Si favoured", "275 to 650 °C": "unlimited growth"}, "°C": [100, 150, 200, 250, 300, 350, 400], "Rh in a cycle": [1.5, 28, 33, 42, 55, 73, 220], "Rh from the precursor alone, with no sink for its carbon": [0, 0, 0.006, 0.18, 2.6, 22, 160], "Rh from the precursor alone, if its residues can form solids, and its carbon graphite, with no barrier": [0, 0, 0.006, 0.18, 2.6, 22, 160], "C left in broken ligands by its first dose": [0, 0, 0, 0, 0, 0, 0], "at_75_°C_where_the_cycles_give_no_growth": {"left_on_each_nm2": {"Si*": 16, "CO*": 12}, "most_limiting_step": "CO* → CO(g), in the dose and purge of [RhCl(CO)2]2. Its barrier on the bare face is 2.00 eV. Made ten times faster both ways, it raises the growth a few cycles later from 0.07 to 0.55, the most of 7 tried that pile up no residue. Over the last 20 of 200 more cycles the mean growth is 0.55 with that haste, and 0.07 without."}}, "RPBE": {"outcomes": {"50 °C": "no growth of Rh, with solid RhSi favoured", "75 °C": "self-limited growth, with solid RhSi favoured", "100 to 125 °C": "self-limited growth, with solid Rh2Si favoured", "150 to 225 °C": "unlimited growth, with solid Rh2Si favoured", "250 to 650 °C": "unlimited growth"}, "°C": [100, 150, 200, 250, 300, 350, 400], "Rh in a cycle": [25, 31, 45, 130, 580, 1700, 2600], "Rh from the precursor alone, with no sink for its carbon": [0.0086, 0.23, 6.5, 89, 540, 1700, 2500], "Rh from the precursor alone, if its residues can form solids, and its carbon graphite, with no barrier": [0.0086, 0.23, 6.5, 89, 540, 1700, 2500], "where_the_layer_swings_from_cycle_to_cycle_so_that_the_last_ones'_mean_is_given": "75 °C", "C left in broken ligands by its first dose": [0, 0, 0, 0, 0, 0, 0], "at_50_°C_where_the_cycles_give_no_growth": {"left_on_each_nm2": {"Si*": 16, "Cl*": 3.8, "RhCl(CO)*": 0.73, "CO*": 0.2}, "most_limiting_step": "CO* → CO(g), in the dose and purge of [RhCl(CO)2]2. Its barrier on the bare face is 1.58 eV. Made ten times faster both ways, it raises the growth a few cycles later from 0.051 to 0.26, the most of 7 tried that pile up no residue. Over the last 20 of 200 more cycles the mean growth is 0.28 with that haste, and 0.051 without."}}, "rev-vdW-DF2, if every adsorbate crowds every other": {"50 to 650 °C": "no growth of Rh, with solid RhSi favoured"}, "rev-vdW-DF2, if a metal atom can join or leave the film with one halogen, as at a kink": {"50 to 75 °C": "no growth of Rh, with solid Si favoured", "100 °C": "self-limited growth, with solid Si favoured", "125 to 150 °C": "self-limited growth, with solid RhSi favoured", "175 to 200 °C": "unlimited growth, with solid Rh2Si favoured", "225 to 650 °C": "unlimited growth"}}, "one_simulated_cycle": {"about": "Cycle 3 of rev-vdW-DF2's simulation at 175 °C, on each nm². Only the largest amounts are given.", "doses": [{"dose": "[RhCl(CO)2]2", "gases_given_off_less_taken_up": {"CO(g)": 58, "[RhCl(CO)2]2(g)": -14, "SiCl2(g)": 8.3}, "left_after_its_purge": {"SiCl*": 8.2, "RhCl3*": 2.5, "Cl*": 0.84}}, {"dose": "SiH4", "gases_given_off_less_taken_up": {"H2(g)": 25, "SiH4(g)": -18, "SiH3Cl(g)": 7.7, "SiCl2(g)": 2.0, "SiH2Cl2(g)": 0.39}, "left_after_its_purge": {"Si*": 16, "Cl*": 4.0}}]}, "simulated_window_up_to_400_°C": {"rev-vdW-DF2": "none", "r²SCAN+rVV10": "none", "optB88-vdW": "none", "RPBE": "none", "agreement": "No functional has one.", "rev-vdW-DF2, if every adsorbate crowds every other": "none", "rev-vdW-DF2, if a metal atom can join or leave the film with one halogen, as at a kink": "none", "self-limited growth, without the window's other conditions": {"rev-vdW-DF2": "125 to 200 °C", "r²SCAN+rVV10": "125 to 250 °C", "optB88-vdW": "100 to 150 °C", "RPBE": "75 to 125 °C"}}}